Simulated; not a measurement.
{"material": "amorphous Hf₆₈Lu₃₂ oxide", "family": "amorphous high-κ oxides", "design": {"base": "Hf", "second": "Lu", "second_percent": 32, "third": null, "third_percent": 0, "fourth": null, "fourth_percent": 0, "nitrogen": 0}, "nominal_atomic_percent": {"Hf": 23.94, "Lu": 11.27, "O": 64.79}, "method": "One cell of this glass, which learned potentials quenched from the melt and DFT then relaxed. One cell's values scatter about the glass's. Springs kept the hot anions from pairing. So fast a quench leaves more disorder than a real glass has, and the composition may really crystallise or unmix. VASP then calculated the cells in r²SCAN+rVV10 at one k-point, without spin. A cell counts as relaxed if no force is over 0.15 eV/Å. A learned potential proposes how the ions follow a strain or a field, and directions in which it slides are pinned. That can leave one cell's modulus a fifth too high. The moduli are Voigt's averages, an upper bound. Neighbours are counted within 1.32 times the cation's usual distance to its three nearest anions, and their means are over the cations. The mean bond length averages each kind of bond's median. The formation energy is from the elements' crystals and molecules, whose runs had their own cutoff and k-meshes, with no correction. The electrons' responses are plain r²SCAN's. The spectrum is of independent electrons on a finer mesh, with the empty bands raised by HSE06's shift. Tauc's line is fitted where α is 30,000 to 200,000 per cm, and no gap is given where it ends well below the cells' lowest transitions. The index is at 633 nm, from ε∞ in a finite field, with that spectrum's dispersion.", "check_against_measurements": {"summary": "Against measurements on dense films and bulk glasses of oxides and oxynitrides, this method's mean error, and its root-mean-square error in a change, were: density 1% low and 5% (45 cases); Young's modulus 18% low and 21% (29 cases); index 1% high and 3% (34 cases); dielectric constant κ 3% low and 37% (76 cases); Tauc gap 13% low and 23% (31 cases, and 1 with no value). Over amorphous materials of all sorts, they were 1% high and 2% for 50 bond lengths, and 1% high and 13% for 53 coordination numbers. No formation energy or thermal conductivity was compared.", "properties": {"density": {"bar": "met", "least_change_taken_as_resolved": "12%"}, "Young's modulus": {"bar": "missed, with an error in a change of 21% (23% among films), against a bar of 11% and 64% for predicting no change", "least_change_taken_as_resolved": "26%"}, "refractive index": {"bar": "missed, with an error in a change of 4.1% among films, against a bar of 3.5% and 19% for predicting no change", "least_change_taken_as_resolved": "7%"}, "dielectric constant κ": {"bar": "missed, with an error in a change of 37% (45% among films), against a bar of 15% and 90% for predicting no change", "least_change_taken_as_resolved": "57%"}, "Tauc gap": {"bar": "missed, with an error in a change of 23%, against a bar of 9% and 39% for predicting no change", "least_change_taken_as_resolved": "26%"}, "mean bond length": {"bar": "missed, with an error in a change of 2.7% among films, against a bar of 2% and 22% for predicting no change", "least_change_taken_as_resolved": "4%"}, "mean coordination number": {"bar": "missed, with an error in a change of 13% (15% among films), against a bar of 10% and 69% for predicting no change", "least_change_taken_as_resolved": "17%"}}}, "atoms_in_the_cell": {"Hf": 24, "Lu": 12, "O": 66}, "density_g_per_cm3": 9.302, "youngs_modulus_gpa": 125.775, "mean_coordination": 6.222, "mean_bond_length_angstrom": 2.149, "formation_energy_ev_per_atom": -3.734, "static_dielectric_constant": 17.029, "refractive_index": 2.042, "tauc_gap_ev": 5.462, "bulk_modulus_gpa": 105.806, "shear_modulus_gpa": 48.305, "electronic_dielectric_constant": 4.052, "hse06_gap_between_levels_at_gamma_ev": 4.92, "failures": [], "structure_from_the_learned_potential": {"cubic_cell_side_angstrom": 11.069, "positions_angstrom": {"Hf": [[0.648, 0.046, 9.781], [3.089, 2.924, 3.85], [8.879, 1.908, 9.369], [6.406, 2.454, 3.602], [10.946, 2.485, 6.791], [11.048, 4.95, 9.241], [2.991, 5.983, 3.083], [8.701, 8.201, 1.727], [1.124, 0.215, 3.219], [7.566, 5.194, 8.947], [8.019, 9.853, 10.358], [1.795, 10.614, 6.701], [8.798, 0.988, 1.241], [8.778, 4.664, 1.123], [9.796, 8.189, 7.343], [0.647, 8.001, 0.673], [4.316, 10.531, 9.034], [6.132, 2.445, 7.42], [7.089, 10.395, 7.259], [0.068, 8.315, 3.865], [5.797, 2.659, 0.005], [2.881, 5.452, 10.979], [4.991, 10.709, 4.792], [6.756, 7.399, 6.236]], "Lu": [[4.351, 0.021, 1.362], [8.063, 4.546, 5.617], [5.233, 7.587, 10.976], [3.639, 7.938, 5.733], [9.945, 2.826, 3.767], [0.979, 2.848, 1.348], [2.871, 2.639, 9.415], [8.864, 10.819, 4.576], [6.124, 5.652, 2.869], [0.75, 5.709, 5.947], [1.875, 7.768, 8.715], [3.803, 5.001, 7.17]], "O": [[7.409, 0.855, 10.644], [6.265, 9.704, 8.999], [5.609, 9.092, 6.008], [9.824, 1.454, 5.452], [6.857, 2.744, 5.572], [4.51, 6.848, 4.014], [9.466, 3.661, 8.341], [7.164, 8.364, 0.268], [6.945, 3.118, 9.354], [6.927, 0.11, 5.212], [10.215, 4.139, 5.485], [5.284, 0.442, 7.351], [1.311, 9.31, 10.328], [9.216, 5.353, 10.324], [4.523, 1.198, 10.166], [6.64, 4.531, 7.261], [7.889, 3.974, 3.521], [4.508, 6.122, 1.39], [10.676, 1.022, 2.169], [2.357, 0.421, 8.568], [3.031, 10.093, 5.176], [10.416, 4.081, 2.101], [3.221, 9.27, 7.719], [5.06, 10.041, 3.008], [0.346, 10.219, 4.816], [1.178, 3.984, 10.618], [6.888, 3.99, 1.072], [9.782, 0.218, 10.524], [9.788, 8.565, 0.071], [2.697, 4.548, 4.996], [4.322, 9.656, 10.851], [1.506, 1.356, 10.902], [2.913, 4.851, 9.032], [2.05, 6.749, 1.497], [8.78, 9.575, 8.512], [0.426, 9.4, 7.628], [5.776, 1.592, 1.748], [9.235, 9.023, 3.52], [0.909, 4.088, 7.564], [10.942, 6.591, 7.988], [4.25, 2.953, 7.685], [2.547, 4.098, 2.236], [5.042, 6.691, 6.843], [8.265, 9.05, 6.132], [10.531, 7.267, 2.216], [4.986, 3.915, 3.429], [4.592, 1.612, 4.464], [1.485, 1.45, 6.265], [8.232, 10.225, 1.447], [4.077, 3.643, 10.982], [6.174, 6.071, 9.815], [1.712, 7.081, 4.271], [1.081, 2.353, 3.737], [7.205, 6.286, 4.744], [8.251, 1.421, 3.145], [10.69, 1.331, 8.438], [1.041, 9.475, 2.288], [7.924, 6.351, 1.898], [2.383, 6.68, 6.903], [10.454, 7.42, 5.556], [8.192, 6.715, 7.568], [9.221, 2.746, 0.164], [2.773, 1.032, 2.437], [7.809, 1.127, 7.8], [0.876, 6.517, 10.328], [3.424, 7.131, 10.031]]}}, "structure_relaxed_by_dft": {"cubic_cell_side_angstrom": 10.992, "positions_angstrom": {"Hf": [[0.647, 0.01, 9.675], [3.072, 2.916, 3.852], [8.828, 1.938, 9.25], [6.375, 2.301, 3.702], [10.918, 2.46, 6.678], [10.961, 4.906, 9.185], [3.045, 5.946, 3.093], [8.658, 8.133, 1.673], [1.133, 0.237, 3.371], [7.446, 5.193, 8.888], [7.963, 9.82, 10.259], [1.737, 10.497, 6.629], [8.792, 1.017, 1.196], [8.775, 4.648, 1.054], [9.731, 8.121, 7.287], [0.692, 7.96, 0.692], [4.269, 10.467, 8.904], [6.005, 2.413, 7.456], [7.011, 10.352, 7.158], [0.07, 8.229, 3.837], [5.764, 2.62, 0.056], [2.859, 5.367, 10.961], [4.881, 10.589, 4.607], [6.732, 7.413, 6.115]], "Lu": [[4.156, 0.085, 1.236], [8.023, 4.483, 5.736], [5.161, 7.563, 0.048], [3.599, 7.897, 5.685], [9.84, 2.851, 3.729], [1.012, 2.751, 1.363], [2.8, 2.632, 9.311], [8.807, 10.729, 4.453], [6.175, 5.495, 2.919], [0.805, 5.648, 5.918], [1.888, 7.685, 8.688], [3.94, 5.01, 7.159]], "O": [[7.368, 0.907, 10.58], [6.224, 9.693, 8.899], [5.575, 9.101, 5.855], [9.711, 1.439, 5.413], [6.767, 2.709, 5.653], [4.582, 6.757, 4.08], [9.305, 3.689, 8.169], [7.115, 8.349, 0.261], [6.894, 3.125, 9.311], [6.804, 0.211, 4.919], [10.191, 4.122, 5.467], [5.219, 0.431, 7.231], [1.369, 9.251, 10.276], [9.139, 5.348, 10.191], [4.529, 1.204, 10.011], [6.37, 4.536, 7.267], [7.803, 3.9, 3.637], [4.512, 6.026, 1.472], [10.618, 0.983, 2.222], [2.318, 0.433, 8.448], [2.906, 10.028, 5.021], [10.368, 4.065, 2.065], [3.178, 9.211, 7.593], [4.853, 9.903, 2.822], [0.24, 10.094, 4.874], [1.174, 3.914, 10.534], [6.942, 3.866, 1.112], [9.715, 0.216, 10.389], [9.755, 8.518, 0.032], [2.701, 4.554, 4.989], [4.259, 9.594, 10.699], [1.564, 1.263, 10.829], [2.958, 4.846, 8.999], [2.105, 6.769, 1.533], [8.688, 9.49, 8.412], [0.391, 9.361, 7.675], [5.659, 1.544, 1.773], [9.148, 8.876, 3.49], [0.937, 4.005, 7.571], [10.892, 6.548, 7.957], [4.112, 2.892, 7.573], [2.528, 4.109, 2.218], [5.071, 6.816, 6.913], [8.209, 9.04, 6.033], [10.484, 7.184, 2.177], [4.961, 3.81, 3.446], [4.483, 1.562, 4.479], [1.499, 1.388, 6.083], [8.247, 10.173, 1.431], [4.032, 3.576, 10.946], [6.13, 6.037, 9.885], [1.768, 7.08, 4.283], [1.035, 2.405, 3.758], [7.23, 6.199, 4.732], [8.2, 1.451, 3.062], [10.647, 1.378, 8.354], [1.034, 9.458, 2.343], [7.884, 6.282, 1.846], [2.427, 6.613, 6.895], [10.397, 7.339, 5.53], [8.117, 6.647, 7.467], [9.294, 2.75, 0.088], [2.683, 1.129, 2.443], [7.727, 1.12, 7.737], [0.873, 6.435, 10.31], [3.402, 7.079, 10.047]]}}, "run_times": ["melt and quench on the learned potential PET-MAD-S 1.6 (with VASP's single points, to correct its pressure), 6 runs (97 to 102 atoms): 8,236 to 9,301 s each on 4 vCPUs (AMD EPYC).", "r²SCAN+rVV10 relaxation in VASP, 6 runs (97 to 102 atoms): 754 to 9,015 s each on 16 vCPUs (AMD EPYC, Intel Xeon).", "r²SCAN response to a field in VASP, 4 runs (97 to 102 atoms): 1,697 to 3,813 s each on 16 vCPUs (AMD EPYC, Intel Xeon).", "r²SCAN+rVV10 force constants in VASP, 4 runs (97 to 102 atoms): 788 to 3,434 s each on 16 vCPUs (AMD EPYC, Intel Xeon).", "r²SCAN+rVV10 elastic constants in VASP, 5 runs (97 to 102 atoms): 1,437 to 2,982 s each on 16 vCPUs (AMD EPYC).", "HSE06 levels in VASP, 4 runs (97 to 102 atoms): 274 to 1,136 s each on 16 vCPUs (AMD EPYC, Intel Xeon).", "r²SCAN optical spectrum in VASP, 4 runs (97 to 102 atoms): 739 to 1,402 s each on 16 vCPUs (AMD EPYC, Intel Xeon).", "r²SCAN+rVV10 elastic constants in VASP, with no result: 3,136 s on 16 vCPUs (AMD EPYC)."]}